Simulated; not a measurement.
{"fragment": "SiHCH3", "formula": "SiCH4", "face": "C54-TiSi₂(131)", "about": "Part of a network of reactions for the thermal atomic layer deposition of TiSi2 on itself. The slab was cut from the crystal at rev-vdW-DF2's lattice (a = 4.805, b = 8.267, c = 8.541 Å), and is 7.5 Å thick, with its lowest 50% of atoms held and Si and Ti outermost. In rev-vdW-DF2 its surface energy is 10% above that of the lowest face that was tried, (111), at chemical potentials midway between those of the film's equilibria with its two neighbouring solids. In rev-vdW-DF2's tests of this slab with Cl, CO and an adatom, a finer k-mesh than the energies' moved an energy of adsorption by up to 0.01 eV (0.8%), a wider cell (where the site was the same) by 0.008 eV (0.5%), and more held layers by 0.01 eV (0.7%), where the percentages are of those energies' mean size. By rev-vdW-DF2's static energies this ending would take up more Si even at the film's Si-poor limit, so a lone fragment here binds to a face that would probably be partly covered. The film is taken to be this form of the crystal, though it may grow in another, or be amorphous.", "method": "Plane-wave PAW DFT. rev-vdW-DF2 made the structures and vibrations, from starts that learned potentials proposed, and r²SCAN+rVV10, optB88-vdW and RPBE are single points on those structures. optB88-vdW is close kin to rev-vdW-DF2, so their agreement shows little, and RPBE has no dispersion, so it binds large fragments too weakly. A star marks what is adsorbed. Each fragment is alone in its cell on a clean face, where a film that grows is crowded and rough. Energies are electronic, with no zero-point energy unless they say so. The slab is Ti24Si48, with its lowest 36 atoms held, in a cell of 1.11 nm² by 25 Å, with a dipole correction. Its k-mesh is 2×2 shifted for structures and 3×3 shifted for energies, which are extrapolated from a Gaussian smearing of 0.2 eV. Each energy had a search for lower electronic states. rev-vdW-DF2's also tested for a magnet, and the other methods have spin only where it found one. Free molecules and solids were relaxed in rev-vdW-DF2 too, in cells and meshes of their own, and each method has one cutoff for them and the slab. Atoms count as bonded within 1.22 times the sum of their covalent radii plus 0.1 Å, and hollows of different stacking aren't told apart. Wavenumbers are with the slab held still, so by the reduced mass the stretch of a bond to one of its atoms is too low, by up to about half where that atom is much the lighter.", "search": "The learned potential PET-MAD relaxed 40 starts, which were made by docking it at random sites. It then tried 16 changes to the lowest. Another learned potential relaxed 96 more starts. DFT relaxed 3 of the proposed structures.", "known_errors": ["Against 9 binding energies of H, O and small molecules on Ru, Rh and Ir, derived from measurements, the mean absolute error was 0.33 eV (29% of the mean size) in rev-vdW-DF2, 0.49 (43%) in r²SCAN+rVV10, 0.33 (29%) in optB88-vdW and 0.29 (25%) in RPBE. In rev-vdW-DF2, all of them were too strong. RPBE's error is mostly that of NH₃ and two alkanes, which it binds too weakly or not at all. In rev-vdW-DF2, 7 differences between them of over 0.2 eV (0.61 on average) were 25% off, and 100% had the right sign. So rev-vdW-DF2 missed our pass mark (0.2 eV and 25%, with differences under 50% off and 85% right in sign). Trends between faces are barely tested. No measured case had a halogen, a precursor or a large ligand, or was on Mo or a compound.", "A random 75 early fragments were searched again, about three times as hard and from another seed. In rev-vdW-DF2 that found a state over 0.1 eV lower (3% of a mean formation energy) in 6 of them, by at most 0.8 eV. The larger ones among them had had about 50 to 65 starts on PET-MAD, where later ones have 112."], "formation_energy_eV": {"reaction": "CH4(g) + SiH4(g) → SiHCH3* + 2 H2(g)", "rev-vdW-DF2": -1.11, "r²SCAN+rVV10": -1.21, "optB88-vdW": -1.0, "RPBE": -0.48, "range": "0.73 eV, 77% of their mean size (0.21 eV without RPBE)", "signs": "agree"}, "in_rev-vdW-DF2": {"bonded": "Si to 3 Si and 2 Ti; H to 1 Ti", "bonds_to_the_slab_Å": {"Si5–Si(s)": [2.35, 2.41, 2.7], "Si5–Ti(s)": [2.66, 3.04], "H6–Ti(s)": [1.89]}, "own_bonds_Å": {"C1–H2": 1.1, "C1–H3": 1.1, "C1–H4": 1.1, "C1–Si5": 1.89, "Si5–H6": 1.68}, "bader_charge_e": -0.27, "bader_charges_e": {"C1": -0.7, "H2": 0.02, "H3": 0.02, "H4": 0.03, "Si5": 0.98, "H6": -0.63}, "work_function_eV": {"clean": 4.38, "with_it": 4.23}, "d_band_centre_of_the_bonded_atoms_when_clean_eV": 0.95, "largest_move_of_a_slab_atom_Å": 0.14, "wavenumbers_cm-1": "75 114 122 195 244 276 527 677 732 762 1219 1240 1320 1398 1403 2939 3016 3027", "poses_and_their_eV_above_it_on_the_structures_mesh": [["Si to 3 Si and 2 Ti; H to 1 Ti", 0.0], ["Si to 3 Si and 2 Ti; H to 1 Ti", 0.1]], "structure_Å": "C1 0.00 0.00 2.92; H2 -1.09 -0.12 2.91; H3 0.46 -0.91 3.33; H4 0.26 0.84 3.58; Si5 0.66 0.34 1.18; H6 2.22 0.62 1.70; Si(s) 1.48 -0.93 -0.68; Si(s) -1.40 0.34 -0.57; Si(s) 0.28 2.32 -0.03; Ti(s) 2.92 1.08 0.00; Ti(s) -0.70 -2.06 -0.09"}, "run_times": ["a search for a fragment's poses with the learned potential PET-MAD (78 atoms): 210 s on 16 vCPUs (AMD EPYC).", "relaxations with a learned potential, and not DFT (78 atoms): 7 s on one shared H100.", "rev-vdW-DF2 relaxation of a slab, 4 runs (72 to 78 atoms): 31 to 100 s each on 16 vCPUs (AMD EPYC, Intel Xeon).", "rev-vdW-DF2 single point on a slab, with a search for lower electronic states, 3 runs (72 to 78 atoms): 14 to 344 s each on 16 vCPUs (AMD EPYC, Intel Xeon).", "r²SCAN+rVV10 single point on a slab, with a search for lower electronic states, 2 runs (72 to 78 atoms): 104 to 333 s each on 16 vCPUs (AMD EPYC, Intel Xeon).", "optB88-vdW single point on a slab, with a search for lower electronic states, 2 runs (72 to 78 atoms): 31 s each on 16 vCPUs (AMD EPYC).", "RPBE single point on a slab, with a search for lower electronic states, 2 runs (72 to 78 atoms): 40 to 69 s each on 16 vCPUs (Intel Xeon).", "rev-vdW-DF2 force constants of an adsorbate by finite differences in the DFT code (78 atoms): 349 s on 16 vCPUs (AMD EPYC)."]}